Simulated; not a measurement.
{"material": "amorphous SiO₂/largely crystalline HfO₂ with an oxide layer of 75% Na and 25% Sn", "family": "dipole layers between amorphous silica and largely crystalline hafnia", "design": {"dopant": "Sn", "codopant": "Na", "share": 75}, "added_cations_1e14_per_cm2": {"Na": 5.44, "Sn": 1.81}, "method": "Learned potentials made this structure. NEP89 quenched the two films, and PET-MAD relaxed them, and then, with every mass set to 25 u, melted the middle of the stack at 5000 K, held it at 3200 K for 4.5 ps, cooled it to 1400 K in 9 ps and then to 100 K, and relaxed it. r²SCAN at 500 eV (PAW, Γ point, dipole correction) then relaxed it for up to 12 steps, towards 0.12 eV/Å. Atoms tagged 0 stayed where the potentials put them, and those tagged 2 moved as one body. The undoped stacks' and crystalline oxides' values were calculated beforehand in the DFT code, with the same PAW files. A threshold shift is the vacuum step of a blank, which is the same stack with a layer of HfO₂, less this stack's.", "check_against_measurements": "This method missed its check: for six elements, differences between mean shifts were 0.32 V off, where 0.25 was allowed and predicting no change gives 0.44. That supports a large change's direction, and not its size. The other quantities are unchecked. No measured shift was compared for Na. No measured shift was compared for Sn.", "limits": "There is no silicon channel, gate metal or fixed charge, and the layer was put at the interface by hand. The potentials have no explicit long-range electrostatics. PET-MAD's energies favour large dipoles more than r²SCAN's do, so it probably exaggerates differences between layers. The slab's free faces can set its gap. The melt's height is fixed by an assumed volume for each oxide, which the added thickness mostly repeats.", "note": "This is one small glass. Its step scatters from glass to glass by 0.6 to 1.2 V, depending on the layer, so only the mean of many is a prediction. A state's shares are as the DFT code divides it among the atoms, and another division would give other shares.", "zero_of_the_shifts": "The blank only adds HfO₂ to HfO₂, which should shift nothing, yet its vacuum step lies 0.26 ± 0.05 V from that of the stack with no layer, for an unknown cause. So the zero of these shifts is unsure by about that much, and those from the blank were mostly more negative than the measured ones.", "threshold_shift_of_all_cells_V": {"mean": -1.238, "standard_error": 0.077, "cells": 121, "mean_from_the_stack_with_no_layer": -0.966}, "r2SCAN": {"vacuum_step_hafnia_less_silica_eV": -0.617, "slab_gap_eV": 3.414, "highest_filled_state_shares": {"Si": 0.0, "O": 0.95, "Hf": 0.05, "Sn": 0.0, "Na": 0.0}, "lowest_empty_state_shares": {"Si": 0.05, "O": 0.59, "Hf": 0.02, "Sn": 0.31, "Na": 0.03}, "threshold_shift_V": -0.779, "largest_force_left_eV_per_angstrom": 1.064, "dopants": {"Na": {"effective_coordination_number": 4.56, "oxygen_bond_angstrom": 2.371, "share_of_its_oxygens_on_Si": 0.76, "share_of_its_oxygens_on_Hf": 0.44}, "Sn": {"effective_coordination_number": 3.96, "oxygen_bond_angstrom": 1.951, "share_of_its_oxygens_on_Si": 0.75, "share_of_its_oxygens_on_Hf": 0.25}}, "Si_O_Si_bridges": 41, "oxygens_on_one_Si": 15, "O_O_bonds": 0}, "structure_from_the_learned_potentials": {"cell_angstrom": [10.5, 10.5, 28.0], "elements": "Si O O Si O O O O O O O O O O Si O O O O Si O Si O Si O O O Si O O Si O Si Si O O O O O Si O O Si Si Si Si Si O O O O O O Si Si O O O Si Si Si Si O O O O O O Si Si O O O O Hf O O Hf Hf O O Hf O O O O O Hf Hf O O Hf Hf O O Hf O O O O O Hf O O O Hf Hf Hf O O Hf O O O Hf O O O O O O O O Hf O Hf Hf Hf Hf O O O O O O O O Hf Hf Hf Hf O O O O O Sn Na Na O O O Na Na O Na O Na Sn", "tags": "100111110011010010000000101011011001100100010100000110010011110011111001221221222221111112221121211121212221121212221122112211212111221212221111111111111111111", "positions_angstrom": [[6.261, 5.664, 9.589], [6.033, 1.217, 6.238], [3.886, 8.082, 8.554], [2.295, 2.546, 11.438], [3.453, 2.804, 12.44], [10.244, 5.154, 12.672], [10.011, 0.618, 9.98], [7.214, 4.483, 10.065], [4.447, 2.524, 7.965], [1.002, 2.716, 5.201], [1.451, 3.917, 11.128], [7.067, 1.921, 10.459], [8.086, 0.843, 7.924], [1.474, 7.83, 9.696], [3.244, 1.565, 8.494], [6.092, 9.52, 7.77], [1.163, 1.512, 11.935], [9.304, 9.105, 7.973], [6.905, 5.936, 5.967], [1.547, 9.244, 5.805], [5.449, 5.414, 8.217], [9.769, 4.477, 8.434], [0.288, 3.91, 7.334], [2.596, 6.413, 5.928], [6.969, 8.983, 12.373], [10.462, 9.365, 5.526], [7.968, 9.715, 10.1], [6.982, 0.121, 6.94], [4.985, 5.274, 13.388], [5.143, 5.691, 10.811], [2.14, 1.703, 5.816], [9.206, 3.279, 11.331], [5.576, 6.255, 12.304], [4.805, 9.402, 8.741], [7.857, 9.764, 5.872], [8.953, 3.133, 8.804], [1.82, 7.125, 12.176], [8.753, 5.523, 7.744], [1.642, 5.239, 5.33], [6.091, 1.141, 15.376], [5.622, 3.816, 6.066], [9.032, 7.354, 5.909], [8.516, 5.862, 6.18], [9.16, 1.052, 14.438], [4.952, 2.414, 6.414], [0.012, 0.459, 11.56], [9.152, 8.893, 6.338], [4.192, 6.049, 5.909], [2.104, 0.169, 5.264], [2.278, 7.878, 5.223], [9.487, 4.816, 5.319], [2.892, 2.026, 9.982], [0.724, 9.527, 11.679], [5.515, 5.344, 6.581], [2.284, 7.912, 8.305], [5.222, 9.316, 10.302], [2.138, 6.531, 7.483], [2.01, 1.713, 7.452], [8.894, 10.37, 8.988], [0.865, 7.957, 11.258], [10.403, 4.381, 11.258], [8.05, 3.079, 10.148], [3.814, 0.082, 8.332], [1.738, 9.137, 7.409], [10.286, 5.162, 9.812], [9.428, 0.671, 12.824], [7.016, 7.07, 9.558], [4.86, 0.031, 12.577], [5.368, 9.209, 11.941], [0.465, 4.179, 5.744], [3.65, 2.209, 5.467], [4.824, 7.7, 12.426], [7.251, 10.022, 22.732], [2.003, 3.01, 22.75], [7.563, 8.243, 18.654], [2.003, 10.015, 22.738], [4.446, 6.507, 22.799], [2.102, 8.166, 18.604], [5.875, 3.011, 21.258], [9.69, 3.014, 22.796], [7.25, 3.018, 22.726], [0.63, 10.016, 21.266], [9.692, 6.518, 22.79], [0.811, 6.538, 19.075], [9.605, 10.333, 15.396], [8.877, 8.345, 17.092], [3.221, 3.136, 18.316], [5.477, 4.417, 15.139], [7.36, 4.825, 18.608], [2.003, 6.518, 22.748], [4.446, 3.005, 22.794], [0.632, 3.017, 21.275], [2.054, 4.695, 18.646], [7.263, 6.356, 12.414], [10.016, 4.765, 20.98], [4.974, 9.846, 17.309], [2.039, 8.263, 20.786], [6.195, 8.172, 17.099], [4.064, 5.739, 15.81], [3.544, 0.077, 18.421], [7.287, 8.265, 20.781], [9.972, 6.505, 17.199], [10.014, 8.267, 20.974], [0.819, 8.206, 17.092], [2.042, 4.768, 20.793], [8.545, 8.266, 22.363], [3.295, 1.258, 22.371], [7.462, 1.16, 18.714], [3.312, 6.313, 18.707], [7.289, 4.773, 20.777], [2.192, 1.463, 18.66], [4.446, 10.008, 22.796], [8.917, 4.388, 17.415], [9.692, 10.016, 22.789], [8.542, 1.266, 22.36], [7.286, 1.266, 20.774], [1.052, 1.268, 17.03], [6.102, 6.517, 19.14], [10.014, 1.269, 20.976], [4.759, 1.259, 20.974], [8.692, 9.965, 18.925], [7.331, 4.277, 14.473], [4.764, 4.762, 20.983], [3.295, 8.257, 22.372], [6.608, 2.993, 19.111], [4.809, 6.608, 17.413], [8.542, 4.765, 22.363], [10.104, 10.032, 17.399], [5.876, 10.011, 21.264], [0.722, 3.071, 19.106], [6.146, 9.971, 19.081], [0.969, 9.967, 19.069], [2.039, 1.27, 20.786], [4.763, 8.259, 20.981], [0.916, 4.818, 16.96], [7.252, 6.517, 22.742], [9.095, 1.566, 17.677], [0.633, 6.516, 21.271], [5.881, 6.512, 21.268], [3.298, 4.759, 22.376], [10.288, 2.984, 16.89], [5.056, 10.382, 15.355], [6.177, 5.03, 16.997], [7.469, 1.054, 14.498], [9.803, 7.44, 11.302], [6.43, 1.012, 16.985], [8.656, 5.43, 13.733], [2.819, 5.787, 10.72], [8.022, 8.605, 15.001], [8.628, 6.497, 18.749], [5.211, 2.46, 15.095], [9.773, 2.456, 14.99], [2.976, 6.823, 14.007], [7.19, 0.711, 12.18], [3.623, 8.316, 17.212], [3.512, 1.099, 13.863], [9.29, 6.472, 15.252], [5.118, 2.638, 11.015], [7.99, 7.982, 10.983]]}, "structure_after_r2SCAN": {"cell_angstrom": [10.5, 10.5, 28.0], "elements": "Si O O Si O O O O O O O O O O Si O O O O Si O Si O Si O O O Si O O Si O Si Si O O O O O Si O O Si Si Si Si Si O O O O O O Si Si O O O Si Si Si Si O O O O O O Si Si O O O O Hf O O Hf Hf O O Hf O O O O O Hf Hf O O Hf Hf O O Hf O O O O O Hf O O O Hf Hf Hf O O Hf O O O Hf O O O O O O O O Hf O Hf Hf Hf Hf O O O O O O O O Hf Hf Hf Hf O O O O O Sn Na Na O O O Na Na O Na O Na Sn", "tags": "100111110011010010000000101011011001100100010100000110010011110011111001221221222221111112221121211121212221121212221122112211212111221212221111111111111111111", "positions_angstrom": [[6.09, 5.662, 9.661], [6.033, 1.217, 6.238], [3.886, 8.082, 8.554], [2.212, 2.42, 11.51], [3.314, 2.72, 12.617], [9.693, 5.047, 12.552], [10.145, 0.446, 9.856], [7.192, 4.596, 10.108], [4.447, 2.524, 7.965], [1.002, 2.716, 5.201], [1.232, 3.696, 11.366], [6.793, 1.995, 10.107], [8.086, 0.843, 7.924], [1.484, 7.715, 9.666], [3.244, 1.565, 8.494], [6.092, 9.52, 7.77], [1.234, 1.191, 11.934], [9.304, 9.105, 7.973], [6.905, 5.936, 5.967], [1.547, 9.244, 5.805], [5.449, 5.414, 8.217], [9.769, 4.477, 8.434], [0.288, 3.91, 7.334], [2.596, 6.413, 5.928], [6.882, 8.884, 12.305], [10.462, 9.365, 5.526], [7.953, 9.694, 10.049], [6.982, 0.121, 6.94], [4.387, 5.498, 13.463], [4.892, 5.586, 10.796], [2.14, 1.703, 5.816], [9.002, 3.094, 11.211], [5.166, 6.265, 12.301], [4.805, 9.402, 8.741], [7.857, 9.764, 5.872], [8.851, 3.177, 8.711], [1.559, 6.684, 12.063], [8.753, 5.523, 7.744], [1.642, 5.239, 5.33], [5.495, 0.273, 14.461], [5.622, 3.816, 6.066], [9.032, 7.354, 5.909], [8.516, 5.862, 6.18], [8.71, 0.394, 13.985], [4.952, 2.414, 6.414], [0.068, 0.171, 11.429], [9.152, 8.893, 6.338], [4.192, 6.049, 5.909], [2.104, 0.169, 5.264], [2.278, 7.878, 5.223], [9.487, 4.816, 5.319], [2.894, 2.037, 10.029], [0.848, 9.279, 11.644], [5.515, 5.344, 6.581], [2.284, 7.912, 8.305], [5.16, 9.542, 10.308], [2.138, 6.531, 7.483], [2.01, 1.713, 7.452], [8.902, 10.344, 8.945], [0.785, 7.716, 11.178], [10.201, 4.232, 11.276], [7.854, 3.105, 9.983], [3.814, 0.082, 8.332], [1.738, 9.137, 7.409], [10.356, 5.015, 9.829], [9.279, 0.242, 12.41], [6.73, 7.128, 9.602], [5.034, 0.122, 12.63], [5.32, 9.213, 11.893], [0.465, 4.179, 5.744], [3.65, 2.209, 5.467], [4.583, 7.795, 12.185], [6.745, 9.121, 21.926], [1.497, 2.11, 21.943], [7.041, 7.374, 17.884], [1.497, 9.115, 21.931], [3.94, 5.607, 21.992], [1.702, 7.372, 17.783], [5.369, 2.11, 20.452], [9.184, 2.114, 21.989], [6.744, 2.118, 21.919], [0.124, 9.116, 20.459], [9.186, 5.617, 21.983], [0.354, 5.638, 18.322], [9.12, 9.551, 14.759], [8.469, 7.474, 16.459], [2.83, 2.155, 17.666], [4.592, 3.573, 14.35], [6.779, 3.927, 17.782], [1.496, 5.617, 21.942], [3.94, 2.105, 21.987], [0.126, 2.116, 20.468], [1.751, 3.835, 17.817], [6.834, 6.26, 12.454], [9.509, 3.865, 20.174], [4.461, 8.871, 16.489], [1.533, 7.363, 19.98], [5.715, 7.269, 16.287], [3.153, 4.336, 15.599], [2.878, -1.168, 17.664], [6.781, 7.364, 19.974], [9.503, 5.608, 16.666], [9.508, 7.366, 20.168], [0.392, 7.316, 16.321], [1.536, 3.868, 19.986], [8.039, 7.365, 21.556], [2.789, 0.358, 21.565], [6.871, 0.273, 17.862], [2.866, 5.538, 18.042], [6.783, 3.873, 19.97], [1.772, 0.508, 17.912], [3.94, 9.108, 21.99], [8.471, 3.46, 16.915], [9.186, 9.115, 21.982], [8.036, 0.365, 21.553], [6.78, 0.366, 19.968], [0.619, 0.386, 16.302], [5.537, 5.597, 18.316], [9.508, 0.368, 20.169], [4.253, 0.358, 20.168], [8.107, 9.117, 18.197], [6.366, 3.473, 13.176], [4.258, 3.861, 20.177], [2.788, 7.357, 21.565], [6.018, 2.102, 18.272], [4.305, 5.67, 16.636], [8.036, 3.865, 21.557], [9.577, 9.191, 16.739], [5.37, 9.111, 20.457], [0.333, 2.168, 18.316], [5.572, 9.077, 18.289], [0.412, 9.086, 18.329], [1.533, 0.37, 19.98], [4.256, 7.359, 20.174], [0.452, 3.958, 16.265], [6.746, 5.616, 21.936], [8.597, 0.68, 16.986], [0.127, 5.616, 20.465], [5.375, 5.611, 20.462], [2.792, 3.858, 21.57], [9.865, 2.149, 16.378], [4.367, 9.515, 14.63], [5.748, 4.235, 16.006], [7.072, 0.489, 13.933], [9.692, 7.385, 11.014], [5.938, -0.078, 16.114], [7.903, 4.67, 13.26], [2.573, 5.518, 10.466], [7.517, 7.7, 14.454], [8.05, 5.615, 18.076], [4.673, 1.635, 14.642], [9.312, 1.813, 14.464], [2.02, 6.164, 14.149], [7.259, 0.624, 11.633], [3.133, 7.288, 16.212], [2.775, 0.374, 13.625], [8.478, 5.404, 14.937], [5.137, 2.245, 11.459], [7.883, 7.937, 10.916]]}, "run_times": ["melt and quench of 2 cells with the learned potential PET-MAD, 64 runs (159 atoms): 3,221 to 5,228 s each on 4 vCPUs (AMD EPYC, Intel Xeon).", "r²SCAN relaxation, 124 runs (159 atoms): 97 to 925 s each on 16 vCPUs (AMD EPYC, Intel Xeon).", "HSE06 single point, 4 runs (159 atoms): 355 to 766 s each on 16 vCPUs (AMD EPYC, Intel Xeon)."]}